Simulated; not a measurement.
{"material": "amorphous In₄₀Zn₄₀Ga₁₀Sn₁₀ oxide", "nominal_atomic_percent": {"Ga": 4.26, "In": 17.02, "O": 57.45, "Sn": 4.26, "Zn": 17.02}, "how_its_cells_were_made": "The learned potential PET-MAD-S 1.6 cooled 6 melts of about 101 atoms (starting temperature 2800 to 3200 K) at 61 to 71 K/ps, with its pressure corrected to DFT's, to 45% of their starting temperature, and then to 300 K in a few ps. VASP, in r²SCAN+rVV10 without spin, then relaxed each glass's atoms and volume at 0 K. Springs kept the hot anions from pairing. So fast a quench leaves more disorder than a real glass has, and the composition may really crystallise or unmix.", "cell": "Number 3 of 6. One cell's values scatter about the glass's.", "atoms_in_the_cell": {"Ga": 4, "In": 16, "O": 57, "Sn": 5, "Zn": 17}, "structure": {"method": "A learned potential's quench, last relaxed in r²SCAN+rVV10 by our DFT code.", "cubic_cell_side_angstrom": 10.789, "positions_angstrom": {"Ga": [[9.32, 6.77, 9.61], [8.29, 2.01, 8.11], [9.09, 3.95, 0.75], [4.74, 8.01, 2.98]], "In": [[5.64, 3.09, 6.55], [8.98, 0.55, 3.23], [3.61, 6.12, 8.52], [6.41, 2.11, 1.22], [0.39, 4.02, 8.98], [7.76, 8.58, 4.49], [10.24, 2.66, 5.81], [4.87, 6.18, 5.29], [1.91, 5.6, 3.33], [9.65, 6.48, 3.09], [2.53, 3.4, 6.16], [0.21, 8.68, 5.35], [6.62, 4.2, 9.33], [3.89, 2.49, 9.19], [2.8, 0.38, 6.07], [5.4, 0.39, 3.99]], "O": [[10.49, 2.76, 1.0], [7.14, 10.32, 3.39], [9.99, 2.25, 8.92], [4.79, 7.11, 7.12], [1.12, 1.9, 6.78], [2.04, 4.83, 7.82], [1.2, 4.52, 4.98], [1.94, 0.89, 1.57], [6.16, 5.72, 10.54], [6.77, 5.18, 5.24], [7.38, 8.96, 6.61], [8.67, 1.44, 6.4], [6.84, 0.06, 0.61], [10.4, 9.53, 7.2], [3.84, 2.04, 7.16], [1.78, 8.61, 1.32], [4.84, 4.33, 8.19], [2.76, 8.04, 9.23], [9.06, 4.07, 4.68], [7.79, 2.98, 10.61], [3.1, 5.69, 10.55], [0.19, 5.11, 2.28], [2.95, 4.14, 2.07], [4.72, 10.46, 5.76], [5.23, 6.88, 1.7], [2.34, 10.34, 7.91], [6.23, 2.36, 4.72], [0.24, 7.36, 9.6], [10.63, 1.77, 3.9], [3.4, 6.96, 3.84], [9.11, 6.9, 5.14], [8.23, 6.45, 8.09], [4.31, 0.48, 10.11], [8.25, 5.06, 2.07], [8.07, 7.94, 10.35], [9.45, 9.83, 4.62], [9.73, 5.05, 10.17], [0.68, 7.42, 3.71], [4.79, 1.5, 2.34], [1.36, 7.58, 6.76], [1.87, 2.64, 9.76], [9.65, 10.63, 1.32], [5.79, 7.91, 4.49], [4.19, 4.26, 5.22], [8.22, 7.86, 2.39], [5.65, 9.26, 8.72], [4.97, 3.25, 0.01], [6.29, 1.89, 8.48], [4.09, 9.68, 2.74], [8.05, 2.35, 2.56], [0.46, 10.4, 9.76], [8.29, 0.22, 8.93], [10.22, 4.58, 7.08], [7.6, 3.78, 7.47], [1.7, 10.06, 4.58], [5.67, 4.1, 2.51], [2.93, 1.89, 4.51]], "Sn": [[7.28, 3.85, 3.7], [8.49, 5.37, 6.37], [6.35, 0.15, 9.5], [0.99, 8.82, 8.42], [4.59, 5.05, 0.98]], "Zn": [[1.58, 0.94, 3.47], [1.95, 7.23, 0.09], [8.73, 10.34, 6.81], [7.15, 6.71, 1.12], [3.75, 9.66, 9.11], [9.64, 0.91, 10.42], [10.51, 3.39, 2.95], [5.39, 8.91, 6.55], [3.77, 0.2, 1.27], [0.78, 10.17, 0.87], [2.16, 8.76, 3.18], [0.88, 5.81, 6.45], [1.7, 2.77, 0.95], [7.18, 8.05, 8.41], [4.11, 3.09, 3.43], [0.99, 1.08, 8.59], [8.18, 9.35, 1.02]]}}, "density": {"method": "The volume that VASP's r²SCAN+rVV10 gave after the learned potential's quench.", "known_error": "It was 4% from the measured density (root mean square) in 45 oxide glasses and dense films.", "g_per_cm3": 6.26}, "thermal_conductivity": {"method": "Calculated by the harmonic theory of Allen and Feldman, in r²SCAN+rVV10 without spin, by our plane-wave PAW DFT code. That relaxed the cell's atoms again at its volume, to 0.003 eV/Å, and found its force constants by perturbation theory, at 500 eV and Γ. They were interpolated to 4×4×4 wavevectors, with the long-ranged forces of the Born charges. A mode's diffusivity sums its couplings to the others by the heat flux, and we gave that sum's delta function a Gaussian's standard deviation of 0.97 meV, which is four spacings of the lower half of the modes. The modes have Bose–Einstein statistics, and the structure is frozen at every temperature. Anharmonicity, the long free paths of sound waves, any electrons' heat and a film's interfaces are left out.", "known_error": "It usually reads low, and it failed its check on films. For about 55 bulk oxide glasses at room temperature, it gave a median 0.8 of the measured value, and 0.65 to 1.1 for eight in ten. About a quarter of those were measured as diffusivities, which we multiplied by our own heat capacities. For 19 oxide and nitride films the median was 0.8 too, but that range was 0.5 to 1.6, and it predicted the changes between one laboratory's films no better than assuming none. In–Zn and In–Ga–Zn oxides read 0.45 to 0.75, and no oxide of Hf or Zr could be checked. Other temperatures are nearly unchecked, and the cold values can be much lower still, as Si₃N₄'s was at 100 K.", "at_300_k_w_per_m_k": 0.792, "along_x_y_and_z_at_300_k_w_per_m_k": [0.785, 0.805, 0.787], "by_temperature_w_per_m_k": {"100 K": 0.458, "150 K": 0.596, "200 K": 0.688, "250 K": 0.75, "300 K": 0.792, "400 K": 0.843, "500 K": 0.87, "600 K": 0.886}}, "dielectric_response": {"method": "Perturbation theory in r²SCAN+rVV10 by our DFT code, on a shifted 2×2×2 mesh, with the ions' part from the harmonic modes at Γ. One soft mode can dominate that part in a cell.", "known_error": "These weren't themselves checked against measurements. In 356 oxide cells both constants were a median 2% above those of a method in VASP, whose static constant erred by about 25% against measured oxides. That one was 1.6 to 1.8 times too high for five of nine films with much La or Zr, and only 0.4 to 0.6 of the four highest measured constants, those of Nb₂O₅, SrTa₂O₆, LaLuO₃ and a bismuth borate.", "electronic_dielectric_constant": 4.28, "static_dielectric_constant": 15.3, "mean_born_charges_e": {"Ga": 2.9, "In": 3.22, "O": -2.1, "Sn": 3.97, "Zn": 2.17}}, "run_times": ["r²SCAN+rVV10 relaxation, perturbation theory with a field and Allen–Feldman sums in our DFT code (99 atoms): 639 s on 16 vCPUs (AMD EPYC)."]}